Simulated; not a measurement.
{"formula": "Ca3Cu2Zn2P4", "space_group": "P-3m1", "property": "Raman spectrum", "method": {"name": "harmonic modes at Γ, from force constants, Born charges and Raman tensors by perturbation theory in r²SCAN, with Placzek's formula for a powder's areas at 532 nm and 300 K, off resonance", "program": "The DFT code, with our own scripts for the modes, their symmetries and their areas", "known_error": "In our tests on 40 insulators, half of 110 measured Raman lines were met within 1.4%, and nine in ten within 7%."}, "notes": ["Strongest means of largest area. Widths aren't calculated, and a narrow line may stand taller.", "Only a few kinds of bond are examined in naming a mode's motion, so it may also stretch others."], "caution": "Some of these results are doubtful; see the notes after them.", "structure": {"cell": {"a": 4.014, "c": 14.674}, "sites": [["Ca", "1a", 0, 0, 0], ["Ca", "2c", 0, 0, 0.268], ["Cu", "2d", "1/3", "2/3", 0.1352], ["Zn", "2d", "1/3", "2/3", 0.562], ["P", "2d", "1/3", "2/3", 0.3903], ["P", "2d", "1/3", "2/3", 0.8658]], "relaxed_in": "r²SCAN", "starting_structure": "a measured one from the Crystallography Open Database"}, "values": {"lines_allowed_by_symmetry": 10, "strongest_line_cm-1": null, "strongest_line_percent_of_area": null, "strongest_line_efficiency_1e-9_per_cm_per_sr": null, "total_efficiency_1e-9_per_cm_per_sr": null, "lines": [{"frequency_cm-1": 63, "symmetry": "Eg", "area_percent_of_strongest": null, "kinetic_energy_and_motion": "Zn 33%, P 24%, Cu 22%"}, {"frequency_cm-1": 97, "symmetry": "Eg", "area_percent_of_strongest": null, "kinetic_energy_and_motion": "Cu 41%, Zn 35%, P 23%"}, {"frequency_cm-1": 108, "symmetry": "A1g", "area_percent_of_strongest": null, "kinetic_energy_and_motion": "Cu 80%"}, {"frequency_cm-1": 134, "symmetry": "A1g", "area_percent_of_strongest": null, "kinetic_energy_and_motion": "Zn 95%"}, {"frequency_cm-1": 166, "symmetry": "Eg", "area_percent_of_strongest": null, "kinetic_energy_and_motion": "Ca 74%"}, {"frequency_cm-1": 188, "symmetry": "A1g", "area_percent_of_strongest": null, "kinetic_energy_and_motion": "P 44%, Ca 38%, Cu 15%"}, {"frequency_cm-1": 256, "symmetry": "A1g", "area_percent_of_strongest": null, "kinetic_energy_and_motion": "P 75%, Ca 25%"}, {"frequency_cm-1": 283, "symmetry": "Eg", "area_percent_of_strongest": null, "kinetic_energy_and_motion": "P 75%, Zn 21%; stretches Zn–P"}, {"frequency_cm-1": 301, "symmetry": "Eg", "area_percent_of_strongest": null, "kinetic_energy_and_motion": "P 76%, Cu 24%; stretches Cu–P"}, {"frequency_cm-1": 322, "symmetry": "A1g", "area_percent_of_strongest": null, "kinetic_energy_and_motion": "P 72%, Ca 27%; stretches Zn–P"}], "optical_modes_by_where_symmetry_allows_them": {"Raman": "5A1g + 5Eg", "infrared": "5A2u + 5Eu"}, "mean_electronic_permittivity": 10.6}, "ground_state": {"method": "r²SCAN", "program": "dft", "energy_above_hull_meV_per_atom": 0, "magnetic_order": "none"}, "notes_on_the_results": {"notes": ["In r²SCAN the crystal has almost no gap, so any laser would be in resonance.", "In r²SCAN the least direct gap is only 0.59 eV, under our limit of 0.7 eV, below which a response of third order depends strongly on the gap, and may not be converged. So the lines' areas are unsettled, and nothing that rests on them counts as a value.", "By the unsettled areas, the line of largest area, at 188 cm⁻¹ and of symmetry A1g, has an efficiency of 839 × 10⁻⁹ per cm and steradian, and 27% of the area of all the lines. Together, they have 3123 × 10⁻⁹ per cm and steradian.", "The line at 134 cm⁻¹ is 90% as strong as the strongest, so a small error could make them change places.", "In the vibration at 188 cm⁻¹, with the largest move of an atom taken as 0.1 Å, the first-order changes of length include +0.02 to +0.03 Å for Zn–P (2.42 to 2.52 Å long, and changing most at 2.52) and −0.06 to +0.03 Å for Ca–P (2.93 to 3.04 Å long, and changing most at 3.04).", "For the three strongest lines by the unsettled areas, the sites with at least 15% of the kinetic energy are: Ca2 (38%), P2 (36%) and Cu (15%) in the A1g line at 188 cm⁻¹; Zn (95%) in the A1g line at 134 cm⁻¹; Zn (33%), Cu (22%), Ca2 (21%) and P1 (16%) in the Eg line at 63 cm⁻¹. An element's sites are numbered in the structure's order.", "With a least direct gap of only 0.59 eV in r²SCAN, the Raman strengths are rough, and in our test a gap of 1.2 eV gave ZnO the wrong strongest line. They grow fast as a gap narrows, so any error in the gap shows in them, and a laser of 2.33 eV that is near the real gap, or above it, gives other strengths, by resonance.", "A separate calculation of its harmonic spectrum, by frozen waves, found no imaginary mode at its own wavevectors.", "The remaining notes are on the crystal's structure and ground state.", "In r²SCAN, a gap as narrow as this crystal's is often half the real one, or less."]}, "run_times": {"this_property": ["r²SCAN DFPT Γ-point phonons, permittivity and Born charges with their ground state (11 atoms, 225 k-points, further k-points of its own for the field's response): 66 s on 16 vCPUs (AMD EPYC).", "r²SCAN DFPT Raman tensors and χ⁽²⁾ with their ground state (11 atoms, 72 k-points, 676-point k-mesh for the density and further k-points of its own for the field's response): 9.2 min on 16 vCPUs (AMD EPYC).", "Together these used 2.7 vCPU-hours."]}}